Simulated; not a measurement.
{"formula": "ZrFe2SiC", "space_group": "Cmcm", "property": "plasma frequency and Fermi velocity", "method": {"name": "r²SCAN", "program": "The DFT code and BoltzTraP2 26.3.1", "known_error": "In our tests on 28 metals, its plasma frequencies missed the measured ones by 13% in the median and were mostly too high, most of all in the magnets Fe and FeSn, at 1.7 and 2.6 times the measured."}, "notes": ["BoltzTraP2 interpolated the bands from 975 irreducible k-points. The sums over the Fermi surface are at 300 K, without spin–orbit coupling. The plasma frequency is Drude's, unscreened. All electrons are taken to have one mean free path λ, which isn't calculated. Correlations that make electrons heavier are left out.", "These are the figures of the magnetic order that is given, and can change much with that order.", "The remaining notes are on the crystal's structure and ground state.", "r²SCAN puts the magnetic metals Cr, Fe and Co too low in energy beside many of their compounds, so one that has been made can seem unstable, most of all where that element is among its competing phases.", "r²SCAN can give a metal moments that are too large, or that the real one lacks, and can choose the wrong order."], "values": {"plasma_frequency_eV": 2.12, "rms_fermi_velocity_1e5_m_per_s": 2.52, "resistivity_times_mean_free_path_1e-16_ohm_m2": 29.1, "lowest_plasma_frequency_eV": 2.0, "highest_plasma_frequency_eV": 2.18, "resistivity_times_mean_free_path_along_best_axis_1e-16_ohm_m2": 27.1, "resistivity_times_mean_free_path_along_worst_axis_1e-16_ohm_m2": 31.3}, "structure": {"cell": {"a": 3.41, "b": 10.677, "c": 6.883}, "sites": [["Zr", "4c", 0, 0.4622, 0.25], ["Fe", "8f", 0, 0.1649, 0.054], ["Si", "4c", 0, 0.738, 0.25], ["C", "4a", 0, 0, 0]], "relaxed_in": "r²SCAN", "starting_structure": "a calculated one, made by putting other elements into a structure from the Materials Project or the Crystallography Open Database and relaxing it with the learned potential PET-OMat"}, "ground_state": {"method": "r²SCAN", "program": "dft", "energy_above_hull_meV_per_atom": 99, "magnetic_order": "antiferromagnetic"}, "notes_on_the_results": {"notes": ["The plasma frequency is 2.18 eV along b, 2.18 along c and 2.00 along a, with a root mean square of 2.12. On their own k-mesh, these sums have 0.34 states per eV and atom at the Fermi level.", "The resistivity times λ is 27.1 × 10⁻¹⁶ Ω m² along c, 29.1 along b and 31.3 along a, with a harmonic mean of 29.1."]}, "run_times": {"this_property": ["r²SCAN single point with band energies, 9 runs (20 atoms, 384 k-points, spin-polarised): from 35 s (bands at 66 k-points) to 74 s (bands at 320 k-points) on 16 vCPUs (AMD EPYC), summing to 9.1 min.", "BoltzTraP2, band interpolation and Boltzmann transport, 4 runs (20 atoms, 16 bands): from 4 s (66 irreducible k-points) to 10 s (975 irreducible k-points) on 4 vCPUs (AMD EPYC), summing to 24 s.", "Together these used 2.5 vCPU-hours."]}}